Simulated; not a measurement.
{"formula": "Li2In2GeSe6", "space_group": "Cc", "property": "the gap in a hybrid made for molecules, with unscreened exchange at long range", "method": {"name": "a long-range corrected hybrid, starting from the crystal as relaxed in r²SCAN+rVV10", "program": "dft", "settings": {"hybrid": "LC-wPBE"}, "run_in": "LC-ωPBE", "as_run": ["The DFT code calculated the crystal as relaxed in r²SCAN+rVV10, with no atom moved, in LC-ωPBE, which has no exact exchange at short range and 100% at long range, on PBE."], "in_general": "CAM-B3LYP (Yanai et al., 2004) and LC-ωPBE (Vydrov and Scuseria, 2006) lack a crystal's screening. Spin–orbit coupling and zero-point motion are left out. Allowing for those, in our tests CAM-B3LYP's gaps were 1 to 3 eV too wide in semiconductors and main-group oxides, and LC-ωPBE's 4 to 5, reaching 5 and 7 with partly filled d shells. CAM-B3LYP was within about 1 eV in alkali halides and alkaline-earth fluorides. The DFT code gives the levels and the moments. Our own scripts find the band edges, taking levels between the k-mesh's points from a like hybrid of shorter range."}, "notes": ["The DFT code calculated the crystal as relaxed in r²SCAN+rVV10, with no atom moved, in LC-ωPBE, which has no exact exchange at short range and 100% at long range, on PBE."], "values": {"band_gap_by_LC-ωPBE_in_eV": 6.75}, "structure": {"cell": {"a": 12.762, "b": 7.449, "c": 12.694, "beta": 110.04}, "sites": [["Li", "4a", 0, 0.1005, 0], ["Li", "4a", 0.211, 0.2947, 0.6676], ["In", "4a", 0.0234, 0.4068, 0.3142], ["In", "4a", 0.3458, 0.0702, 0.0102], ["Ge", "4a", 0.275, 0.2336, 0.2517], ["Se", "4a", 0.0182, 0.2549, 0.4971], ["Se", "4a", 0.1965, 0.2623, 0.0577], ["Se", "4a", 0.2031, 0.9775, 0.3061], ["Se", "4a", 0.2299, 0.4859, 0.3371], ["Se", "4a", 0.3972, 0.2301, 0.6235], ["Se", "4a", 0.4684, 0.2491, 0.3031]], "relaxed_in": "r²SCAN+rVV10", "starting_structure": "a measured one from the Crystallography Open Database"}, "notes_on_the_results": {"notes": ["Band gap (LC-ωPBE): 6.75 eV, direct, at Γ. r²SCAN+rVV10's own gap is 1.63 eV, and direct."]}, "run_times": {"this_calculation": ["LC-ωPBE single point (22 atoms, 18 k-points): 82 s on 32 vCPUs (AMD EPYC).", "The DFT code, double-range-separated hybrid single point with band energies (22 atoms, 18 k-points, bands at 4 k-points): 3.2 min on 32 vCPUs (Intel Xeon).", "Together these used 2.4 vCPU-hours."]}}